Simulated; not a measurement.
{"formula": "Li3EuMnN3", "space_group": "R-3", "property": "band gap", "method": {"name": "HSE06, without phonons or spin–orbit coupling", "program": "our DFT code", "known_error": "In our tests on three rock-salt chalcogenides of divalent europium, HSE06's gap was 1 to 1.5 eV narrower than the measured one, and we have no test on its other compounds."}, "notes": ["With divalent europium this gap depends on the code: VASP's is usually about 0.3 eV narrower than our DFT code's.", "HSE06 can hold up moments and open a false gap in a compound that is really a metal, as many with one d electron or a mixed valence are.", "HSE06 with spin–orbit coupling isn't set up here for magnets.", "Coordinates of k are in the reciprocal axes of the conventional cell.", "The remaining notes are on the crystal's structure and ground state.", "r²SCAN can make the volume of a compound of divalent Eu 5% too small.", "A non-collinear magnetic order, of which none was calculated, may be lower.", "r²SCAN puts europium's filled 4f states too high, so the real gap may be much wider than r²SCAN's.", "r²SCAN can choose the wrong magnetic order, or give one to a crystal that really has none."], "caution": "The crystal's structure or ground state is in some doubt; see the notes after the results.", "structure": {"cell": {"a": 5.762, "c": 18.718}, "sites": [["Li", "18f", 0.0261, 0.3924, 0.3693], ["Eu", "6c", 0, 0, 0.1611], ["Mn", "6c", 0, 0, 0.4356], ["N", "18f", 0.0058, 0.3012, 0.5883]], "relaxed_in": "r²SCAN", "starting_structure": "a calculated one from the Open Quantum Materials Database"}, "values": {"band_gap_eV": 1.15, "gap_type": "direct", "valence_top_at": "zone-boundary point k = (0.5, 0, 0.5)", "conduction_bottom_at": "zone-boundary point k = (0.5, 0, 0.5)", "least_direct_gap_eV": 1.15, "band_gap_with_spin_orbit_eV": null}, "ground_state": {"method": "r²SCAN", "program": "our DFT code", "energy_above_hull_meV_per_atom": 0, "band_gap_eV": 0.31, "magnetic_order": "ferrimagnetic"}, "notes_on_the_results": {"notes": ["Both edges belong to the majority spin.", "The valence bands are as high at a point near k = (0.4, 0.2, 0.5), to within 0.01 eV.", "The remaining notes are on the crystal's structure and ground state.", "In its magnetic order, a distortion shifts atoms by up to 0.03 Å, which is averaged out in the structure that is given."]}, "run_times": {"this_property": ["Our DFT code, HSE06 single point with band energies (16 atoms, 50 k-points, bands at 3 k-points, spin-polarised): 78 s on 16 vCPUs (Intel Xeon)."]}}